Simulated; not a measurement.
{"material": "amorphous Hf₀.₇Ga₀.₃O₁.₈₅ on GaN", "family": "amorphous insulators on GaN and silicon carbide", "design": {"channel": "GaN", "host": "Hf", "guest": "Ga", "share": 0.3, "nitrogen": 0}, "what": "one periodic stack of amorphous Hf₀.₇Ga₀.₃O₁.₈₅ and GaN(0001), with two interfaces", "formula": "Ga132Hf28H18N120O83", "method": "Quenched from the melt with the learned potential PET-MAD, and partly relaxed in r²SCAN with the channel's inner planes held. The barriers use this stack's line-up, HSE06 edges for the channel, and dielectric-dependent PBE0 edges for the vibrating glass. The channel is two mirrored halves, whose backs are capped with hydrogen and face each other across a gap.", "check_against_measurements": {"summary": "Barriers for holes were compared with 18 photoemission values from three groups, mostly of simple oxides on GaN. A change of insulator within one group's values was 0.63 eV off, against 1.03 eV for predicting no change, but among the metal oxides alone it was hardly better than predicting no change. Barriers for electrons failed the same check (1.6 eV off, no better than no change), and oxynitrides, the interface's own dipole and the other properties are unchecked.", "properties": {"barrier for holes": {"bar": "missed, with an error in a change of 0.63 eV, where 0.5 was allowed and predicting no change gives 1.03", "least_change_taken_as_resolved": "0.65 eV"}}, "failed": {"barrier for electrons": "an error in a change of 1.63 eV, against a bar of 0.50 and 1.60 for predicting no change"}}, "known_limit": "Against 12 measured cases on GaN and SiC, ten of this method's conduction edges were within about 0.8 eV, as often high as low. MgO's was about 3 eV too low, and that of an oxide of Al and Ti 1.5 eV too high. So a change in the barrier for electrons between insulators was no better than predicting none.", "caveats": ["By our own rule, a cell is partly crystallised if its cations' strongest Bragg peak is over half a perfect crystal's. Glassy ones have 0.15 to 0.4 of it, and some lie between.", "The hybrid's gaps of these glasses can miss those of real films by about 2 eV either way. Silica's is 9.9 eV against a measured 8.9 (Afanas'ev and Stesmans, 2000), and MgO's barriers on GaN are 2.3 eV for holes and 0.1 for electrons, against a measured 1.2 and 2.8 (Supardan and colleagues, 2019)."], "against_photoemission": "This very pair wasn't compared. In the check's HfO₂ on GaN, the barrier for holes is 0.31 eV above the median of 2 series of measurements (whose values span 1.3 eV). This design may miss by another amount.", "quench_ps": 13.8, "partly_crystallised": false, "strongest_bragg_peak_of_the_cations": 0.265, "barriers_ev": {"electrons": 1.613, "holes": 1.202}, "r2scan_gap_at_one_k_point_ev": 2.19, "largest_force_left_ev_angstrom": 0.12, "structure_from_learned_potential": {"lattice_angstrom": [[9.567, 5.524, 0.0], [-9.567, 5.524, 0.0], [0.0, 0.0, 46.362]], "sites_fractional": [["Ga", 0.9966, 0.4971, 0.6054], ["Ga", 0.1609, 0.8306, 0.604], ["Ga", 0.9939, 0.9975, 0.6072], ["Ga", 0.1652, 0.3333, 0.606], ["Ga", 0.3292, 0.6653, 0.6052], ["Ga", 0.3308, 0.1626, 0.6079], ["Ga", 0.4969, 0.499, 0.6053], ["Ga", 0.6619, 0.8292, 0.6031], ["Ga", 0.4942, 0.9972, 0.6036], ["Ga", 0.6643, 0.3301, 0.606], ["Ga", 0.8274, 0.6631, 0.6048], ["Ga", 0.8322, 0.1712, 0.6037], ["N", 0.1631, 0.6633, 0.5912], ["N", 0.3279, 0.9973, 0.5911], ["N", 0.164, 0.1644, 0.5933], ["N", 0.3322, 0.5006, 0.5916], ["N", 0.4946, 0.8298, 0.5905], ["N", 0.4967, 0.3313, 0.5926], ["N", 0.6634, 0.6641, 0.5907], ["N", 0.829, 0.0005, 0.5916], ["N", 0.6613, 0.1644, 0.5908], ["N", 0.8307, 0.497, 0.5913], ["N", 0.9946, 0.8316, 0.5916], ["N", 0.9994, 0.3337, 0.5909], ["Ga", 0.1663, 0.6659, 0.5492], ["Ga", 0.3325, 0.0001, 0.5492], ["Ga", 0.1666, 0.1663, 0.5504], ["Ga", 0.3334, 0.5002, 0.5494], ["Ga", 0.4989, 0.8326, 0.5487], ["Ga", 0.4995, 0.3326, 0.55], ["Ga", 0.6663, 0.6659, 0.5488], ["Ga", 0.8334, 0.0003, 0.5493], ["Ga", 0.6659, 0.1667, 0.5489], ["Ga", 0.8331, 0.4994, 0.5494], ["Ga", 0.9991, 0.8333, 0.5494], ["Ga", 0.0004, 0.3338, 0.5491], ["N", 0.0, 0.5, 0.5354], ["N", 0.1667, 0.8333, 0.5354], ["N", 0.0, 0.0, 0.5354], ["N", 0.1667, 0.3333, 0.5354], ["N", 0.3333, 0.6667, 0.5354], ["N", 0.3333, 0.1667, 0.5354], ["N", 0.5, 0.5, 0.5354], ["N", 0.6667, 0.8333, 0.5354], ["N", 0.5, 0.0, 0.5354], ["N", 0.6667, 0.3333, 0.5354], ["N", 0.8333, 0.6667, 0.5354], ["N", 0.8333, 0.1667, 0.5354], ["Ga", 0.0, 0.5, 0.4931], ["Ga", 0.1667, 0.8333, 0.4931], ["Ga", 0.0, 0.0, 0.4931], ["Ga", 0.1667, 0.3333, 0.4931], ["Ga", 0.3333, 0.6667, 0.4931], ["Ga", 0.3333, 0.1667, 0.4931], ["Ga", 0.5, 0.5, 0.4931], ["Ga", 0.6667, 0.8333, 0.4931], ["Ga", 0.5, 0.0, 0.4931], ["Ga", 0.6667, 0.3333, 0.4931], ["Ga", 0.8333, 0.6667, 0.4931], ["Ga", 0.8333, 0.1667, 0.4931], ["N", 0.1667, 0.6667, 0.4793], ["N", 0.3333, 1.0, 0.4793], ["N", 0.1667, 0.1667, 0.4793], ["N", 0.3333, 0.5, 0.4793], ["N", 0.5, 0.8333, 0.4793], ["N", 0.5, 0.3333, 0.4793], ["N", 0.6667, 0.6667, 0.4793], ["N", 0.8333, 1.0, 0.4793], ["N", 0.6667, 0.1667, 0.4793], ["N", 0.8333, 0.5, 0.4793], ["N", 0.0, 0.8333, 0.4793], ["N", 1.0, 0.3333, 0.4793], ["Ga", 0.1667, 0.6667, 0.4371], ["Ga", 0.3333, 1.0, 0.4371], ["Ga", 0.1667, 0.1667, 0.4371], ["Ga", 0.3333, 0.5, 0.4371], ["Ga", 0.5, 0.8333, 0.4371], ["Ga", 0.5, 0.3333, 0.4371], ["Ga", 0.6667, 0.6667, 0.4371], ["Ga", 0.8333, 1.0, 0.4371], ["Ga", 0.6667, 0.1667, 0.4371], ["Ga", 0.8333, 0.5, 0.4371], ["Ga", 0.0, 0.8333, 0.4371], ["Ga", 1.0, 0.3333, 0.4371], ["N", 0.0, 0.5, 0.4233], ["N", 0.1667, 0.8333, 0.4233], ["N", 0.0, 0.0, 0.4233], ["N", 0.1667, 0.3333, 0.4233], ["N", 0.3333, 0.6667, 0.4233], ["N", 0.3333, 0.1667, 0.4233], ["N", 0.5, 0.5, 0.4233], ["N", 0.6667, 0.8333, 0.4233], ["N", 0.5, 0.0, 0.4233], ["N", 0.6667, 0.3333, 0.4233], ["N", 0.8333, 0.6667, 0.4233], ["N", 0.8333, 0.1667, 0.4233], ["Ga", 0.0, 0.5, 0.3811], ["Ga", 0.1667, 0.8333, 0.3811], ["Ga", 0.0, 0.0, 0.3811], ["Ga", 0.1667, 0.3333, 0.3811], ["Ga", 0.3333, 0.6667, 0.3811], ["Ga", 0.3333, 0.1667, 0.3811], ["Ga", 0.5, 0.5, 0.3811], ["Ga", 0.6667, 0.8333, 0.3811], ["Ga", 0.5, 0.0, 0.3811], ["Ga", 0.6667, 0.3333, 0.3811], ["Ga", 0.8333, 0.6667, 0.3811], ["Ga", 0.8333, 0.1667, 0.3811], ["N", 0.1667, 0.6667, 0.3673], ["N", 0.3333, 1.0, 0.3673], ["N", 0.1667, 0.1667, 0.3673], ["N", 0.3333, 0.5, 0.3673], ["N", 0.5, 0.8333, 0.3673], ["N", 0.5, 0.3333, 0.3673], ["N", 0.6667, 0.6667, 0.3673], ["N", 0.8333, 1.0, 0.3673], ["N", 0.6667, 0.1667, 0.3673], ["N", 0.8333, 0.5, 0.3673], ["N", 0.0, 0.8333, 0.3673], ["N", 1.0, 0.3333, 0.3673], ["H", 0.3333, 1.0, 0.3453], ["H", 0.1667, 0.1667, 0.3453], ["H", 0.3333, 0.5, 0.3453], ["H", 0.5, 0.8333, 0.3453], ["H", 0.6667, 0.6667, 0.3453], ["H", 0.6667, 0.1667, 0.3453], ["H", 0.8333, 0.5, 0.3453], ["H", 0.0, 0.8333, 0.3453], ["H", 1.0, 0.3333, 0.3453], ["Ga", 0.0019, 0.5007, 0.0005], ["Ga", 0.1639, 0.8321, 0.0001], ["Ga", 0.0049, 0.0026, 0.9994], ["Ga", 0.1689, 0.3283, 0.0015], ["Ga", 0.3299, 0.6667, 0.0011], ["Ga", 0.3357, 0.1652, 0.0018], ["Ga", 0.5007, 0.5031, 0.0012], ["Ga", 0.6666, 0.8331, 0.9993], ["Ga", 0.4997, 0.0013, 0.9988], ["Ga", 0.6659, 0.3331, 0.0], ["Ga", 0.8336, 0.6696, 0.0006], ["Ga", 0.8326, 0.1666, 0.9998], ["N", 0.1643, 0.6668, 0.0147], ["N", 0.3326, 0.9961, 0.0138], ["N", 0.1691, 0.1642, 0.0152], ["N", 0.3321, 0.5003, 0.0144], ["N", 0.4995, 0.834, 0.0129], ["N", 0.5018, 0.3361, 0.0138], ["N", 0.6672, 0.6689, 0.0145], ["N", 0.8352, 0.0005, 0.0126], ["N", 0.6661, 0.1668, 0.0141], ["N", 0.8333, 0.5008, 0.0131], ["N", 0.9997, 0.8346, 0.0142], ["N", 0.0015, 0.3322, 0.0132], ["Ga", 0.1663, 0.6668, 0.0563], ["Ga", 0.3334, 0.9989, 0.056], ["Ga", 0.1666, 0.1658, 0.0566], ["Ga", 0.3333, 0.5002, 0.0563], ["Ga", 0.5002, 0.8338, 0.0555], ["Ga", 0.5006, 0.334, 0.0561], ["Ga", 0.667, 0.6674, 0.0562], ["Ga", 0.8339, 0.0, 0.0554], ["Ga", 0.6665, 0.1665, 0.0559], ["Ga", 0.8333, 0.5002, 0.0557], ["Ga", 0.0003, 0.8338, 0.056], ["Ga", 0.0001, 0.333, 0.0558], ["N", 0.0, 0.5, 0.0698], ["N", 0.1667, 0.8333, 0.0698], ["N", 0.0, 0.0, 0.0698], ["N", 0.1667, 0.3333, 0.0698], ["N", 0.3333, 0.6667, 0.0698], ["N", 0.3333, 0.1667, 0.0698], ["N", 0.5, 0.5, 0.0698], ["N", 0.6667, 0.8333, 0.0698], ["N", 0.5, 0.0, 0.0698], ["N", 0.6667, 0.3333, 0.0698], ["N", 0.8333, 0.6667, 0.0698], ["N", 0.8333, 0.1667, 0.0698], ["Ga", 0.0, 0.5, 0.112], ["Ga", 0.1667, 0.8333, 0.112], ["Ga", 0.0, 0.0, 0.112], ["Ga", 0.1667, 0.3333, 0.112], ["Ga", 0.3333, 0.6667, 0.112], ["Ga", 0.3333, 0.1667, 0.112], ["Ga", 0.5, 0.5, 0.112], ["Ga", 0.6667, 0.8333, 0.112], ["Ga", 0.5, 0.0, 0.112], ["Ga", 0.6667, 0.3333, 0.112], ["Ga", 0.8333, 0.6667, 0.112], ["Ga", 0.8333, 0.1667, 0.112], ["N", 0.1667, 0.6667, 0.1258], ["N", 0.3333, 1.0, 0.1258], ["N", 0.1667, 0.1667, 0.1258], ["N", 0.3333, 0.5, 0.1258], ["N", 0.5, 0.8333, 0.1258], ["N", 0.5, 0.3333, 0.1258], ["N", 0.6667, 0.6667, 0.1258], ["N", 0.8333, 1.0, 0.1258], ["N", 0.6667, 0.1667, 0.1258], ["N", 0.8333, 0.5, 0.1258], ["N", 0.0, 0.8333, 0.1258], ["N", 1.0, 0.3333, 0.1258], ["Ga", 0.1667, 0.6667, 0.1681], ["Ga", 0.3333, 1.0, 0.1681], ["Ga", 0.1667, 0.1667, 0.1681], ["Ga", 0.3333, 0.5, 0.1681], ["Ga", 0.5, 0.8333, 0.1681], ["Ga", 0.5, 0.3333, 0.1681], ["Ga", 0.6667, 0.6667, 0.1681], ["Ga", 0.8333, 1.0, 0.1681], ["Ga", 0.6667, 0.1667, 0.1681], ["Ga", 0.8333, 0.5, 0.1681], ["Ga", 0.0, 0.8333, 0.1681], ["Ga", 1.0, 0.3333, 0.1681], ["N", 0.0, 0.5, 0.1819], ["N", 0.1667, 0.8333, 0.1819], ["N", 0.0, 0.0, 0.1819], ["N", 0.1667, 0.3333, 0.1819], ["N", 0.3333, 0.6667, 0.1819], ["N", 0.3333, 0.1667, 0.1819], ["N", 0.5, 0.5, 0.1819], ["N", 0.6667, 0.8333, 0.1819], ["N", 0.5, 0.0, 0.1819], ["N", 0.6667, 0.3333, 0.1819], ["N", 0.8333, 0.6667, 0.1819], ["N", 0.8333, 0.1667, 0.1819], ["Ga", 0.0, 0.5, 0.2241], ["Ga", 0.1667, 0.8333, 0.2241], ["Ga", 0.0, 0.0, 0.2241], ["Ga", 0.1667, 0.3333, 0.2241], ["Ga", 0.3333, 0.6667, 0.2241], ["Ga", 0.3333, 0.1667, 0.2241], ["Ga", 0.5, 0.5, 0.2241], ["Ga", 0.6667, 0.8333, 0.2241], ["Ga", 0.5, 0.0, 0.2241], ["Ga", 0.6667, 0.3333, 0.2241], ["Ga", 0.8333, 0.6667, 0.2241], ["Ga", 0.8333, 0.1667, 0.2241], ["N", 0.1667, 0.6667, 0.2379], ["N", 0.3333, 1.0, 0.2379], ["N", 0.1667, 0.1667, 0.2379], ["N", 0.3333, 0.5, 0.2379], ["N", 0.5, 0.8333, 0.2379], ["N", 0.5, 0.3333, 0.2379], ["N", 0.6667, 0.6667, 0.2379], ["N", 0.8333, 1.0, 0.2379], ["N", 0.6667, 0.1667, 0.2379], ["N", 0.8333, 0.5, 0.2379], ["N", 0.0, 0.8333, 0.2379], ["N", 1.0, 0.3333, 0.2379], ["H", 0.3333, 1.0, 0.2599], ["H", 0.1667, 0.1667, 0.2599], ["H", 0.3333, 0.5, 0.2599], ["H", 0.5, 0.8333, 0.2599], ["H", 0.6667, 0.6667, 0.2599], ["H", 0.6667, 0.1667, 0.2599], ["H", 0.8333, 0.5, 0.2599], ["H", 0.0, 0.8333, 0.2599], ["H", 1.0, 0.3333, 0.2599], ["O", 0.14, 0.3632, 0.7461], ["O", 0.5046, 0.5369, 0.9619], ["O", 0.6668, 0.1403, 0.6922], ["O", 0.6375, 0.6378, 0.6942], ["Hf", 0.7595, 0.1954, 0.8771], ["O", 0.63, 0.9106, 0.8056], ["Hf", 0.6282, 0.9942, 0.7255], ["Hf", 0.4949, 0.6673, 0.671], ["O", 0.3206, 0.2951, 0.8555], ["O", 0.5974, 0.1261, 0.8488], ["O", 0.9849, 0.6782, 0.913], ["O", 0.8962, 0.013, 0.7888], ["O", 0.8293, 0.701, 0.9612], ["O", 0.639, 0.4671, 0.8554], ["Hf", 0.6358, 0.4642, 0.6709], ["O", 0.8417, 0.8335, 0.912], ["Hf", 0.9758, 0.9813, 0.6871], ["Hf", 0.3103, 0.5388, 0.742], ["O", 0.9748, 0.3235, 0.6947], ["O", 0.9968, 0.0605, 0.7331], ["O", 0.945, 0.8027, 0.8012], ["O", 0.3556, 0.9413, 0.8001], ["O", 0.2657, 0.0786, 0.7426], ["Ga", 0.5183, 0.1847, 0.9377], ["Hf", 0.3191, 0.4918, 0.9399], ["O", 0.4811, 0.5337, 0.7472], ["O", 0.8438, 0.1028, 0.8496], ["Hf", 0.8657, 0.9573, 0.8752], ["Ga", 0.8048, 0.3108, 0.6732], ["Hf", 0.6577, 0.3166, 0.8216], ["O", 0.072, 0.635, 0.798], ["O", 0.5083, 0.517, 0.6457], ["O", 0.8176, 0.4831, 0.6887], ["Hf", 0.2527, 0.7481, 0.7828], ["O", 0.1713, 0.3694, 0.6441], ["O", 0.6725, 0.3276, 0.9594], ["Hf", 0.6792, 0.004, 0.6626], ["O", 0.8195, 0.1722, 0.9597], ["O", 0.3255, 0.6745, 0.6475], ["Ga", 0.7426, 0.8449, 0.7783], ["Hf", 0.3869, 0.7026, 0.8853], ["O", 0.2221, 0.5553, 0.9106], ["O", 0.3522, 0.6403, 0.7905], ["O", 0.1543, 0.8068, 0.6438], ["O", 0.5148, 0.0206, 0.9589], ["O", 0.7779, 0.5163, 0.8051], ["O", 0.7823, 0.2372, 0.8023], ["O", 0.163, 0.1434, 0.6887], ["Ga", 0.773, 0.2902, 0.7636], ["O", 0.291, 0.6428, 0.9618], ["O", 0.664, 0.8404, 0.9589], ["O", 0.3215, 0.5443, 0.6977], ["O", 0.4432, 0.1954, 0.8178], ["Hf", 0.9204, 0.6321, 0.7728], ["O", 0.4965, 0.3201, 0.6961], ["Ga", 0.9911, 0.8433, 0.9407], ["O", 0.5447, 0.852, 0.9051], ["Hf", 0.3339, 0.1369, 0.6878], ["Hf", 0.2302, 0.1673, 0.9334], ["O", 0.0459, 0.0144, 0.9604], ["O", 0.8146, 0.7362, 0.7532], ["O", 0.1363, 0.9731, 0.9136], ["Hf", 0.2424, 0.1204, 0.8358], ["O", 0.6721, 0.3326, 0.6459], ["O", 0.131, 0.6517, 0.6917], ["O", 0.2461, 0.7839, 0.8969], ["Hf", 0.9747, 0.664, 0.6689], ["O", 0.4354, 0.587, 0.8569], ["O", 0.3618, 0.1642, 0.9624], ["O", 0.4899, 0.9741, 0.6435], ["O", 0.6044, 0.2781, 0.7749], ["O", 0.6697, 0.5197, 0.9099], ["O", 0.4109, 0.8052, 0.8465], ["O", 0.2025, 0.3126, 0.9626], ["O", 0.4278, 0.2396, 0.9107], ["O", 0.6451, 0.6791, 0.8012], ["O", 0.3456, 0.143, 0.6463], ["O", 0.6354, 0.8185, 0.6431], ["Hf", 0.5025, 0.7126, 0.821], ["O", 0.8051, 0.1616, 0.7446], ["Ga", 0.3236, 0.8438, 0.6611], ["O", 0.1338, 0.8035, 0.9605], ["O", 0.1933, 0.0951, 0.7944], ["Ga", 0.4313, 0.9773, 0.8377], ["Ga", 0.1884, 0.7937, 0.7189], ["O", 0.0532, 0.9943, 0.8604], ["Hf", 0.1395, 0.476, 0.6724], ["O", 0.9943, 0.4914, 0.9598], ["Ga", 0.7968, 0.0803, 0.8104], ["Hf", 0.4101, 0.1122, 0.7726], ["Hf", 0.8175, 0.5178, 0.8852], ["Ga", 0.6468, 0.668, 0.7331], ["O", 0.9963, 0.4992, 0.6462], ["O", 0.882, 0.4659, 0.7517], ["O", 0.4961, 0.0195, 0.7494], ["Hf", 0.6708, 0.6772, 0.9335], ["O", 0.8621, 0.3782, 0.9065], ["O", 0.8084, 0.3735, 0.8553], ["O", 0.9335, 0.6917, 0.8604], ["O", 0.6403, 0.8331, 0.7455], ["O", 0.7998, 0.9947, 0.6943], ["O", 0.2784, 0.9752, 0.8552], ["Hf", 0.1417, 0.6601, 0.9336], ["Ga", 0.8363, 0.3367, 0.9447], ["Hf", 0.7961, 0.6827, 0.828], ["O", 0.5221, 0.8466, 0.692], ["O", 0.8168, 0.1838, 0.6436], ["Hf", 0.6599, 0.9962, 0.934], ["O", 0.9592, 0.9736, 0.6455], ["O", 0.8206, 0.0768, 0.9035], ["Hf", 0.0652, 0.9812, 0.7632], ["O", 0.625, 0.1416, 0.9115], ["O", 0.004, 0.8176, 0.6967], ["O", 0.2721, 0.7068, 0.7417], ["O", 0.1076, 0.8084, 0.7541], ["O", 0.7321, 0.7979, 0.8527], ["Ga", 0.9841, 0.2256, 0.7282], ["O", 0.3139, 0.9361, 0.6947], ["Hf", 0.4621, 0.4204, 0.8833], ["O", 0.8129, 0.6381, 0.6443], ["O", 0.4805, 0.5923, 0.91], ["O", 0.271, 0.3375, 0.9103], ["Hf", 0.1133, 0.8463, 0.8807]]}, "structure_after_r2scan": {"lattice_angstrom": [[9.567, 5.524, 0.0], [-9.567, 5.524, 0.0], [0.0, 0.0, 46.362]], "sites_fractional": [["Ga", 0.9983, 0.4974, 0.6054], ["Ga", 0.162, 0.8303, 0.6038], ["Ga", 0.9947, 0.9976, 0.6071], ["Ga", 0.1666, 0.3332, 0.6061], ["Ga", 0.3305, 0.6649, 0.6052], ["Ga", 0.332, 0.1622, 0.6082], ["Ga", 0.4983, 0.4987, 0.6054], ["Ga", 0.6628, 0.8287, 0.603], ["Ga", 0.4955, 0.9968, 0.6035], ["Ga", 0.6653, 0.33, 0.6059], ["Ga", 0.8293, 0.6631, 0.6048], ["Ga", 0.8332, 0.171, 0.6036], ["N", 0.1646, 0.6633, 0.5911], ["N", 0.3293, 0.9973, 0.5912], ["N", 0.1653, 0.1644, 0.5933], ["N", 0.3339, 0.5006, 0.5916], ["N", 0.4957, 0.8294, 0.5903], ["N", 0.4976, 0.331, 0.5926], ["N", 0.6647, 0.6637, 0.5908], ["N", 0.8296, 0.0001, 0.5916], ["N", 0.6624, 0.1644, 0.5908], ["N", 0.8321, 0.4968, 0.5913], ["N", 0.9957, 0.8318, 0.5916], ["N", 0.0006, 0.3337, 0.591], ["Ga", 0.1665, 0.6659, 0.5492], ["Ga", 0.3327, 0.0003, 0.5493], ["Ga", 0.1668, 0.1663, 0.5505], ["Ga", 0.3336, 0.5003, 0.5495], ["Ga", 0.499, 0.8325, 0.5488], ["Ga", 0.4994, 0.3326, 0.5501], ["Ga", 0.6664, 0.6658, 0.5489], ["Ga", 0.8335, 0.0003, 0.5494], ["Ga", 0.666, 0.1668, 0.549], ["Ga", 0.8333, 0.4994, 0.5494], ["Ga", 0.9992, 0.8334, 0.5495], ["Ga", 0.0007, 0.3339, 0.5492], ["N", 0.0, 0.5, 0.5354], ["N", 0.1667, 0.8333, 0.5354], ["N", 0.0, 0.0, 0.5354], ["N", 0.1667, 0.3333, 0.5354], ["N", 0.3333, 0.6667, 0.5354], ["N", 0.3333, 0.1667, 0.5354], ["N", 0.5, 0.5, 0.5354], ["N", 0.6667, 0.8333, 0.5354], ["N", 0.5, 0.0, 0.5354], ["N", 0.6667, 0.3333, 0.5354], ["N", 0.8333, 0.6667, 0.5354], ["N", 0.8333, 0.1667, 0.5354], ["Ga", 0.0, 0.5, 0.4931], ["Ga", 0.1667, 0.8333, 0.4931], ["Ga", 0.0, 0.0, 0.4931], ["Ga", 0.1667, 0.3333, 0.4931], ["Ga", 0.3333, 0.6667, 0.4931], ["Ga", 0.3333, 0.1667, 0.4931], ["Ga", 0.5, 0.5, 0.4931], ["Ga", 0.6667, 0.8333, 0.4931], ["Ga", 0.5, 0.0, 0.4931], ["Ga", 0.6667, 0.3333, 0.4931], ["Ga", 0.8333, 0.6667, 0.4931], ["Ga", 0.8333, 0.1667, 0.4931], ["N", 0.1667, 0.6667, 0.4793], ["N", 0.3333, 1.0, 0.4793], ["N", 0.1667, 0.1667, 0.4793], ["N", 0.3333, 0.5, 0.4793], ["N", 0.5, 0.8333, 0.4793], ["N", 0.5, 0.3333, 0.4793], ["N", 0.6667, 0.6667, 0.4793], ["N", 0.8333, 1.0, 0.4793], ["N", 0.6667, 0.1667, 0.4793], ["N", 0.8333, 0.5, 0.4793], ["N", 0.0, 0.8333, 0.4793], ["N", 1.0, 0.3333, 0.4793], ["Ga", 0.1667, 0.6667, 0.4371], ["Ga", 0.3333, 1.0, 0.4371], ["Ga", 0.1667, 0.1667, 0.4371], ["Ga", 0.3333, 0.5, 0.4371], ["Ga", 0.5, 0.8333, 0.4371], ["Ga", 0.5, 0.3333, 0.4371], ["Ga", 0.6667, 0.6667, 0.4371], ["Ga", 0.8333, 1.0, 0.4371], ["Ga", 0.6667, 0.1667, 0.4371], ["Ga", 0.8333, 0.5, 0.4371], ["Ga", 0.0, 0.8333, 0.4371], ["Ga", 1.0, 0.3333, 0.4371], ["N", 0.0, 0.5, 0.4233], ["N", 0.1667, 0.8333, 0.4233], ["N", 0.0, 0.0, 0.4233], ["N", 0.1667, 0.3333, 0.4233], ["N", 0.3333, 0.6667, 0.4233], ["N", 0.3333, 0.1667, 0.4233], ["N", 0.5, 0.5, 0.4233], ["N", 0.6667, 0.8333, 0.4233], ["N", 0.5, 0.0, 0.4233], ["N", 0.6667, 0.3333, 0.4233], ["N", 0.8333, 0.6667, 0.4233], ["N", 0.8333, 0.1667, 0.4233], ["Ga", 0.0, 0.5, 0.3811], ["Ga", 0.1667, 0.8333, 0.3811], ["Ga", 0.0, 0.0, 0.3811], ["Ga", 0.1667, 0.3333, 0.3811], ["Ga", 0.3333, 0.6667, 0.3811], ["Ga", 0.3333, 0.1667, 0.3811], ["Ga", 0.5, 0.5, 0.3811], ["Ga", 0.6667, 0.8333, 0.3811], ["Ga", 0.5, 0.0, 0.3811], ["Ga", 0.6667, 0.3333, 0.3811], ["Ga", 0.8333, 0.6667, 0.3811], ["Ga", 0.8333, 0.1667, 0.3811], ["N", 0.1667, 0.6667, 0.3673], ["N", 0.3333, 1.0, 0.3673], ["N", 0.1667, 0.1667, 0.3673], ["N", 0.3333, 0.5, 0.3673], ["N", 0.5, 0.8333, 0.3673], ["N", 0.5, 0.3333, 0.3673], ["N", 0.6667, 0.6667, 0.3673], ["N", 0.8333, 1.0, 0.3673], ["N", 0.6667, 0.1667, 0.3673], ["N", 0.8333, 0.5, 0.3673], ["N", 0.0, 0.8333, 0.3673], ["N", 1.0, 0.3333, 0.3673], ["H", 0.3333, 1.0, 0.3453], ["H", 0.1667, 0.1667, 0.3453], ["H", 0.3333, 0.5, 0.3453], ["H", 0.5, 0.8333, 0.3453], ["H", 0.6667, 0.6667, 0.3453], ["H", 0.6667, 0.1667, 0.3453], ["H", 0.8333, 0.5, 0.3453], ["H", 0.0, 0.8333, 0.3453], ["H", 1.0, 0.3333, 0.3453], ["Ga", 0.0043, 0.5031, 0.0004], ["Ga", 0.1667, 0.8344, 0.9999], ["Ga", 0.0076, 0.0048, 0.9991], ["Ga", 0.1715, 0.3306, 0.001], ["Ga", 0.3323, 0.6691, 0.0009], ["Ga", 0.3381, 0.1674, 0.0016], ["Ga", 0.5037, 0.5056, 0.001], ["Ga", 0.6693, 0.8359, 0.9992], ["Ga", 0.5024, 0.0039, 0.9985], ["Ga", 0.6682, 0.3354, 0.9998], ["Ga", 0.8364, 0.6721, 0.0004], ["Ga", 0.8352, 0.1693, 0.9997], ["N", 0.1666, 0.6689, 0.0145], ["N", 0.3353, 0.9984, 0.0137], ["N", 0.1716, 0.1667, 0.015], ["N", 0.3348, 0.5026, 0.0142], ["N", 0.5021, 0.8364, 0.0127], ["N", 0.5041, 0.3383, 0.0138], ["N", 0.6701, 0.6717, 0.0143], ["N", 0.8379, 0.0032, 0.0125], ["N", 0.6685, 0.1691, 0.014], ["N", 0.8357, 0.5031, 0.013], ["N", 0.0026, 0.8368, 0.0141], ["N", 0.0044, 0.3348, 0.0131], ["Ga", 0.1665, 0.6671, 0.0562], ["Ga", 0.3336, 0.9991, 0.0558], ["Ga", 0.1669, 0.1662, 0.0565], ["Ga", 0.3334, 0.5003, 0.0561], ["Ga", 0.5005, 0.8342, 0.0554], ["Ga", 0.5009, 0.3342, 0.056], ["Ga", 0.6673, 0.6678, 0.0561], ["Ga", 0.8342, 0.0003, 0.0553], ["Ga", 0.6665, 0.1666, 0.0558], ["Ga", 0.8334, 0.5005, 0.0556], ["Ga", 0.0005, 0.8341, 0.0559], ["Ga", 0.0005, 0.3333, 0.0557], ["N", 0.0, 0.5, 0.0698], ["N", 0.1667, 0.8333, 0.0698], ["N", 0.0, 0.0, 0.0698], ["N", 0.1667, 0.3333, 0.0698], ["N", 0.3333, 0.6667, 0.0698], ["N", 0.3333, 0.1667, 0.0698], ["N", 0.5, 0.5, 0.0698], ["N", 0.6667, 0.8333, 0.0698], ["N", 0.5, 0.0, 0.0698], ["N", 0.6667, 0.3333, 0.0698], ["N", 0.8333, 0.6667, 0.0698], ["N", 0.8333, 0.1667, 0.0698], ["Ga", 0.0, 0.5, 0.112], ["Ga", 0.1667, 0.8333, 0.112], ["Ga", 0.0, 0.0, 0.112], ["Ga", 0.1667, 0.3333, 0.112], ["Ga", 0.3333, 0.6667, 0.112], ["Ga", 0.3333, 0.1667, 0.112], ["Ga", 0.5, 0.5, 0.112], ["Ga", 0.6667, 0.8333, 0.112], ["Ga", 0.5, 0.0, 0.112], ["Ga", 0.6667, 0.3333, 0.112], ["Ga", 0.8333, 0.6667, 0.112], ["Ga", 0.8333, 0.1667, 0.112], ["N", 0.1667, 0.6667, 0.1258], ["N", 0.3333, 1.0, 0.1258], ["N", 0.1667, 0.1667, 0.1258], ["N", 0.3333, 0.5, 0.1258], ["N", 0.5, 0.8333, 0.1258], ["N", 0.5, 0.3333, 0.1258], ["N", 0.6667, 0.6667, 0.1258], ["N", 0.8333, 1.0, 0.1258], ["N", 0.6667, 0.1667, 0.1258], ["N", 0.8333, 0.5, 0.1258], ["N", 0.0, 0.8333, 0.1258], ["N", 1.0, 0.3333, 0.1258], ["Ga", 0.1667, 0.6667, 0.1681], ["Ga", 0.3333, 1.0, 0.1681], ["Ga", 0.1667, 0.1667, 0.1681], ["Ga", 0.3333, 0.5, 0.1681], ["Ga", 0.5, 0.8333, 0.1681], ["Ga", 0.5, 0.3333, 0.1681], ["Ga", 0.6667, 0.6667, 0.1681], ["Ga", 0.8333, 1.0, 0.1681], ["Ga", 0.6667, 0.1667, 0.1681], ["Ga", 0.8333, 0.5, 0.1681], ["Ga", 0.0, 0.8333, 0.1681], ["Ga", 1.0, 0.3333, 0.1681], ["N", 0.0, 0.5, 0.1819], ["N", 0.1667, 0.8333, 0.1819], ["N", 0.0, 0.0, 0.1819], ["N", 0.1667, 0.3333, 0.1819], ["N", 0.3333, 0.6667, 0.1819], ["N", 0.3333, 0.1667, 0.1819], ["N", 0.5, 0.5, 0.1819], ["N", 0.6667, 0.8333, 0.1819], ["N", 0.5, 0.0, 0.1819], ["N", 0.6667, 0.3333, 0.1819], ["N", 0.8333, 0.6667, 0.1819], ["N", 0.8333, 0.1667, 0.1819], ["Ga", 0.0, 0.5, 0.2241], ["Ga", 0.1667, 0.8333, 0.2241], ["Ga", 0.0, 0.0, 0.2241], ["Ga", 0.1667, 0.3333, 0.2241], ["Ga", 0.3333, 0.6667, 0.2241], ["Ga", 0.3333, 0.1667, 0.2241], ["Ga", 0.5, 0.5, 0.2241], ["Ga", 0.6667, 0.8333, 0.2241], ["Ga", 0.5, 0.0, 0.2241], ["Ga", 0.6667, 0.3333, 0.2241], ["Ga", 0.8333, 0.6667, 0.2241], ["Ga", 0.8333, 0.1667, 0.2241], ["N", 0.1667, 0.6667, 0.2379], ["N", 0.3333, 1.0, 0.2379], ["N", 0.1667, 0.1667, 0.2379], ["N", 0.3333, 0.5, 0.2379], ["N", 0.5, 0.8333, 0.2379], ["N", 0.5, 0.3333, 0.2379], ["N", 0.6667, 0.6667, 0.2379], ["N", 0.8333, 1.0, 0.2379], ["N", 0.6667, 0.1667, 0.2379], ["N", 0.8333, 0.5, 0.2379], ["N", 0.0, 0.8333, 0.2379], ["N", 1.0, 0.3333, 0.2379], ["H", 0.3333, 1.0, 0.2599], ["H", 0.1667, 0.1667, 0.2599], ["H", 0.3333, 0.5, 0.2599], ["H", 0.5, 0.8333, 0.2599], ["H", 0.6667, 0.6667, 0.2599], ["H", 0.6667, 0.1667, 0.2599], ["H", 0.8333, 0.5, 0.2599], ["H", 0.0, 0.8333, 0.2599], ["H", 1.0, 0.3333, 0.2599], ["O", 0.1411, 0.3654, 0.7457], ["O", 0.5106, 0.5408, 0.9617], ["O", 0.6647, 0.1378, 0.6919], ["O", 0.6411, 0.6389, 0.6945], ["Hf", 0.7709, 0.2045, 0.8772], ["O", 0.6425, 0.9204, 0.8053], ["Hf", 0.6281, 0.9955, 0.7256], ["Hf", 0.4969, 0.6661, 0.6714], ["O", 0.3304, 0.3034, 0.8549], ["O", 0.6085, 0.1333, 0.849], ["O", 0.9907, 0.6844, 0.9129], ["O", 0.9065, 0.0209, 0.7883], ["O", 0.8343, 0.7037, 0.961], ["O", 0.6471, 0.473, 0.8546], ["Hf", 0.6387, 0.4652, 0.6713], ["O", 0.8467, 0.8381, 0.9116], ["Hf", 0.9773, 0.9829, 0.687], ["Hf", 0.3149, 0.5386, 0.7421], ["O", 0.9751, 0.3218, 0.6943], ["O", 0.0012, 0.0629, 0.733], ["O", 0.9567, 0.8088, 0.8008], ["O", 0.3653, 0.9475, 0.8004], ["O", 0.2739, 0.0874, 0.7423], ["Ga", 0.5223, 0.187, 0.9376], ["Hf", 0.3256, 0.4969, 0.9398], ["O", 0.4864, 0.5359, 0.747], ["O", 0.8554, 0.1117, 0.8495], ["Hf", 0.8734, 0.9645, 0.8751], ["Ga", 0.8045, 0.3086, 0.6734], ["Hf", 0.667, 0.3252, 0.8218], ["O", 0.0854, 0.6381, 0.7962], ["O", 0.5113, 0.5166, 0.6458], ["O", 0.8214, 0.4824, 0.6884], ["Hf", 0.2676, 0.7559, 0.7823], ["O", 0.1741, 0.3699, 0.6442], ["O", 0.676, 0.3314, 0.9593], ["Hf", 0.6815, 0.0021, 0.6625], ["O", 0.8259, 0.178, 0.9596], ["O", 0.3276, 0.6729, 0.6473], ["Ga", 0.7505, 0.8538, 0.778], ["Hf", 0.3942, 0.7105, 0.8856], ["O", 0.2283, 0.5591, 0.9105], ["O", 0.3674, 0.6508, 0.7911], ["O", 0.1554, 0.8053, 0.6434], ["O", 0.5196, 0.0238, 0.9585], ["O", 0.7886, 0.5242, 0.8046], ["O", 0.7949, 0.2466, 0.8023], ["O", 0.1652, 0.1439, 0.6885], ["Ga", 0.7817, 0.2968, 0.7638], ["O", 0.2956, 0.6467, 0.9616], ["O", 0.6695, 0.8456, 0.9587], ["O", 0.3234, 0.5428, 0.698], ["O", 0.452, 0.1999, 0.8184], ["Hf", 0.9321, 0.6379, 0.7722], ["O", 0.5007, 0.3208, 0.6962], ["Ga", 0.9977, 0.8463, 0.9407], ["O", 0.5538, 0.8607, 0.9048], ["Hf", 0.3361, 0.1381, 0.6883], ["Hf", 0.2366, 0.1727, 0.9332], ["O", 0.0498, 0.0169, 0.9602], ["O", 0.8237, 0.742, 0.753], ["O", 0.1431, 0.9782, 0.9137], ["Hf", 0.2515, 0.1271, 0.8359], ["O", 0.6737, 0.3339, 0.6457], ["O", 0.1385, 0.6557, 0.6914], ["O", 0.2514, 0.7871, 0.8967], ["Hf", 0.9779, 0.6646, 0.6692], ["O", 0.4442, 0.5937, 0.8572], ["O", 0.3657, 0.1666, 0.9624], ["O", 0.4915, 0.9713, 0.6432], ["O", 0.6122, 0.2816, 0.7752], ["O", 0.6743, 0.5268, 0.909], ["O", 0.4247, 0.8157, 0.8469], ["O", 0.2072, 0.3167, 0.9622], ["O", 0.4315, 0.2407, 0.9106], ["O", 0.6558, 0.6873, 0.8009], ["O", 0.3471, 0.1423, 0.6466], ["O", 0.6358, 0.8164, 0.6429], ["Hf", 0.5167, 0.723, 0.8217], ["O", 0.8057, 0.1637, 0.7443], ["Ga", 0.3246, 0.842, 0.661], ["O", 0.1396, 0.8068, 0.9603], ["O", 0.2034, 0.0993, 0.7945], ["Ga", 0.4411, 0.9865, 0.8379], ["Ga", 0.1991, 0.7959, 0.719], ["O", 0.0606, 0.9999, 0.8604], ["Hf", 0.1415, 0.4747, 0.6726], ["O", 0.9983, 0.4953, 0.9597], ["Ga", 0.8093, 0.0901, 0.8103], ["Hf", 0.4164, 0.1184, 0.773], ["Hf", 0.8243, 0.5246, 0.885], ["Ga", 0.654, 0.6709, 0.7337], ["O", 0.0007, 0.4998, 0.646], ["O", 0.8865, 0.4711, 0.7507], ["O", 0.4932, 0.0184, 0.7492], ["Hf", 0.6773, 0.6827, 0.9335], ["O", 0.8721, 0.3878, 0.9066], ["O", 0.8183, 0.3818, 0.8551], ["O", 0.9426, 0.6973, 0.86], ["O", 0.6462, 0.8365, 0.7452], ["O", 0.8022, 0.9968, 0.6944], ["O", 0.2855, 0.9796, 0.8551], ["Hf", 0.146, 0.662, 0.9334], ["Ga", 0.8396, 0.3412, 0.9446], ["Hf", 0.8079, 0.6907, 0.8274], ["O", 0.5259, 0.8468, 0.692], ["O", 0.8169, 0.1827, 0.6434], ["Hf", 0.6686, 0.0028, 0.934], ["O", 0.9583, 0.9762, 0.6453], ["O", 0.8286, 0.0832, 0.9034], ["Hf", 0.0742, 0.9876, 0.763], ["O", 0.6364, 0.1514, 0.9118], ["O", 0.0042, 0.8193, 0.6959], ["O", 0.284, 0.7105, 0.7412], ["O", 0.1173, 0.8146, 0.7532], ["O", 0.7411, 0.8059, 0.8521], ["Ga", 0.9851, 0.2256, 0.7281], ["O", 0.3175, 0.9377, 0.6942], ["Hf", 0.4693, 0.431, 0.8828], ["O", 0.8182, 0.64, 0.6443], ["O", 0.4873, 0.6022, 0.9102], ["O", 0.2809, 0.3446, 0.9098], ["Hf", 0.1209, 0.8528, 0.8807]]}, "definitions": "The barrier for holes is the channel's valence edge less the insulator's, and that for electrons is the insulator's conduction edge less the channel's. By our own rule, the glass's valence edge passes over one filled level for every 20 anions, which in oxides usually puts it 0.2 to 0.7 eV under the highest, and with nitrogen can put it further. Its conduction edge passes over up to as many empty levels that are spread over fewer than ten atoms.", "run_times": ["r²SCAN and HSE06 on the channel's crystal (4 atoms): 11 s on 16 vCPUs (Intel Xeon).", "melt, quench and vibrations of the glass with PET-MAD, 6 runs (114 atoms): 1,248 to 3,515 s each on 4 vCPUs (AMD EPYC, Intel Xeon).", "r²SCAN relaxation of the glass in the DFT code, 6 runs (114 atoms): 141 to 385 s each on 16 vCPUs (AMD EPYC).", "levels of the glass in the DFT code, once with HSE06 and twice with dielectric-dependent PBE0, 6 runs (114 atoms): 635 to 1,113 s each on 16 vCPUs (AMD EPYC, Intel Xeon).", "melt and quench of the insulator on the channel with PET-MAD, 10 runs (291 atoms): 1,010 to 2,972 s each on 16 vCPUs (AMD EPYC, Intel Xeon).", "r²SCAN relaxation of the stack in the DFT code, 10 runs (381 atoms): 409 to 801 s each on 16 vCPUs (AMD EPYC, Intel Xeon)."]}